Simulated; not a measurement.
{"formula": "Eu4BiI5", "space_group": "C2/m", "property": "magnetic ordering temperature, exchange couplings and magnons", "method": {"name": "r²SCAN+U (U = 5.4 eV on Eu) linear response, with a classical Monte Carlo", "program": "The DFT code and UppASD 6.0.2", "known_error": "It gave 0.5 to 2.9 times the measured one, and came within a quarter for none."}, "notes": ["These values belong to the calculated collinear order, which may well not be the real one, and another order would have others.", "The spins are turned slightly, with all the electrons free to relax, and the energy is mapped on E = −Σ J e·e over pairs of unit vectors, so a positive J favours parallel spins.", "The model leaves out anisotropy, which can hold a collinear order against a small gain.", "The Curie–Weiss temperature is much rougher than an ordering temperature, and can have the wrong sign where couplings compete.", "A coupling's neighbours are the number of such pairs that an atom of its first site has, on average.", "With the same couplings, quantum spins S would have mean-field and Curie–Weiss temperatures (S + 1)/S times as large as these classical ones.", "The model leaves out the spins' dipolar energy, which matters where they order at a few kelvin.", "With a U the couplings and magnons may still be too strong. Classical spins order too low, which can hide that in the temperature.", "An element's sites are numbered as they come in the structure.", "The values leave out spin–orbit coupling.", "The remaining notes are on the crystal's structure and ground state.", "r²SCAN can make the volume of a compound of divalent Eu 5% too small.", "r²SCAN puts europium's filled 4f states too high, so the real gap may be much wider than r²SCAN's.", "The ground state's band edges weren't searched for again with spin–orbit coupling, so its gap with that may be too wide. The ground state's two gaps alone don't show whether spin–orbit coupling has inverted the bands.", "With spin–orbit coupling a gap in r²SCAN+rVV10 is usually too narrow, unless the bands are inverted, so it needn't be nearer the real one than the gap without.", "r²SCAN+rVV10 can choose the wrong magnetic order, or give one to a crystal that really has none."], "caution": "Some of these results are doubtful; see the notes after them.", "structure": {"cell": {"a": 20.224, "b": 4.671, "c": 9.156, "beta": 105.29}, "sites": [["Eu", "4i", 0.165, 0, 0.1003], ["Eu", "4i", 0.4954, 0, 0.7534], ["Bi", "2a", 0, 0, 0], ["I", "2c", 0, 0, 0.5], ["I", "4i", 0.3329, 0, 0.1576], ["I", "4i", 0.3282, 0, 0.6518]], "relaxed_in": "r²SCAN+rVV10", "starting_structure": "a guess, made by putting other elements into another crystal's structure, and relaxing or resizing it with learned potentials"}, "values": {"neel_temperature_K": 10, "mean_field_temperature_K": 30, "curie_weiss_temperature_K": -29, "model_keeps_the_order": false, "magnon_bandwidth_meV": null, "mean_spins_with_what_they_induce_μB": {"Eu1": 7.01, "Eu2": 7.02}, "chief_couplings": [{"pair": "Eu2–Eu2", "distance_Å": 4.47, "neighbours": 1, "spins": "opposed", "J_meV": -0.58}, {"pair": "Eu2–Eu2", "distance_Å": 4.69, "neighbours": 1, "spins": "parallel", "J_meV": 0.35}, {"pair": "Eu2–Eu2", "distance_Å": 6.47, "neighbours": 2, "spins": "opposed", "J_meV": -3.64}, {"pair": "Eu2–Eu2", "distance_Å": 6.62, "neighbours": 2, "spins": "parallel", "J_meV": -0.22}, {"pair": "Eu1–Eu2", "distance_Å": 4.48, "neighbours": 2, "spins": "parallel", "J_meV": -0.16}, {"pair": "Eu1–Eu2", "distance_Å": 4.64, "neighbours": 2, "spins": "opposed", "J_meV": -0.42}, {"pair": "Eu1–Eu2", "distance_Å": 6.64, "neighbours": 1, "spins": "opposed", "J_meV": -0.26}, {"pair": "Eu1–Eu1", "distance_Å": 4.67, "neighbours": 2, "spins": "parallel", "J_meV": 0.18}, {"pair": "Eu1–Eu1", "distance_Å": 6.44, "neighbours": 1, "spins": "opposed", "J_meV": -4.15}]}, "ground_state": {"method": "r²SCAN+rVV10", "program": "dft", "energy_above_hull_meV_per_atom": 8, "magnetic_order": "antiferromagnetic", "kind_of_order_is_decided_in_this_method": null}, "notes_on_the_results": {"notes": ["Europium's couplings are weak, so they can be sensitive to the PAW data, to the U, and to the orbitals on which that acts, which here are orthogonalised pseudo-atomic ones.", "In this calculation it is an insulator.", "All of one atom's couplings add up to: Eu1 +5.49, Eu2 +8.36 meV. In such a sum each counts as positive where it favours this order. The model fades them out between 7 and 14 Å, and each sum is of the faded ones, though the chief couplings are given whole. In the model, parallel spins lie 7.2 meV per spin above this order, with the structure held.", "Cooled in UppASD, the model ends in another collinear order, 0.01 meV per spin below this order. That gain is 0.4% of the cooled state's energy. In that state the Eu2–Eu2 pairs at 4.69 Å that are parallel in this order have a mean cosine of −1.00, and the Eu2–Eu2 pairs at 6.62 Å that are parallel in this order have a mean cosine of −1.00.", "In a classical Monte Carlo (UppASD) the cooled state orders at 10 K, against 30 K in mean field. That state isn't the collinear order that was calculated, but is nearly level with it and has no net moment either, so its temperatures are taken for the crystal's. In one direction its order has next to no stiffness, since its layers or chains are hardly coupled or since couplings cancel, and a lone layer or chain of such spins never quite orders. So the Monte Carlo's figure is only an estimate: the temperature at which the order spreads across the finite sample that was simulated, or across one of its layers. Whether and where the real crystal orders would depend on its anisotropy and on quantum fluctuations, which are left out.", "The response is on a k-mesh of 36 points, with a smearing of 0.05 eV.", "The remaining notes are on the crystal's structure and ground state.", "Whether the kind of order is decided isn't given, since it didn't pass our checks."]}, "run_times": {"this_property": ["r²SCAN+U single point (20 atoms, 24 k-points, spin-polarised, light settings): 16 s on 16 vCPUs (Intel Xeon).", "r²SCAN+U single point with exchange couplings (20 atoms, 36 k-points, spin-polarised): 17 min on 16 vCPUs (Intel Xeon).", "UppASD, classical Heisenberg Monte Carlo temperature scan with the model's ground state (8 spins and 456 couplings per cell, supercells of some thousands of spins): 4.6 min on 2 vCPUs (AMD EPYC).", "Together these used 4.8 vCPU-hours."]}}